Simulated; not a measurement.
{"formula": "Fe3Ni3Ga2", "space_group": "Pmmm", "property": "magnetic moments under pressure", "method": {"name": "r²SCAN, from cells of slightly less and more volume with the shape and atoms relaxed, at 0 K", "program": "dft", "known_error": "In our tests of r²SCAN on three strongly magnetic metals, the net moment's fall with pressure was within 12% of the measured one in two of them, but three times too small in YFe₂, and in 29 crystals whose d ln m/d ln V was 1 or more, another meta-GGA found no magnetic order in half, and typically differed by a factor of two in the rest."}, "notes": ["The remaining notes are on the crystal's structure and ground state.", "r²SCAN puts the magnetic metals Cr, Fe and Co too low in energy beside many of their compounds, so one that has been made can seem unstable, most of all where that element is among its competing phases.", "r²SCAN can give a metal moments that are too large, or that the real one lacks, and can choose the wrong order."], "values": {"log_moment_slope_with_log_volume": 0.56, "hydrostatic_bulk_modulus_GPa": 177}, "structure": {"cell": {"a": 3.631, "b": 3.725, "c": 6.963}, "sites": [["Fe", "1a", 0, 0, 0], ["Fe", "2s", 0.5, 0, 0.2477], ["Ni", "1c", 0, 0, 0.5], ["Ni", "1f", 0.5, 0.5, 0], ["Ni", "1h", 0.5, 0.5, 0.5], ["Ga", "2r", 0, 0.5, 0.2587]], "relaxed_in": "r²SCAN", "starting_structure": "a calculated one from the Alexandria database"}, "ground_state": {"method": "r²SCAN", "program": "dft", "energy_above_hull_meV_per_atom": 50, "magnetic_order": "antiferromagnetic"}, "notes_on_the_results": {"notes": ["With 2% less and more volume (steps of 0.02 in ln V), and the shape and atoms relaxed, in the same magnetic order, the pressure changes by +3.70 and −3.37 GPa, which is a bulk modulus of 177 GPa. Each 1% of volume changes a by 0.35%, b by 0.37% and c by 0.28%.", "The integral of the spin density's size, which is 1.26 μB per atom, changes by −1.13% when squeezed and by +1.11% when stretched, so d ln m/d ln V is 0.56."]}, "run_times": {"this_property": ["r²SCAN relaxation in a fixed cell, 6 runs (16 atoms, 462 k-points, spin-polarised): from 44 s (1 step) to 86 s (4 steps) on 16 vCPUs (Intel Xeon), summing to 6.9 min."]}}